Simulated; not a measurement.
{"formula": "AgCuGa2O4", "space_group": "P-6m2", "property": "refractive index and optical absorption", "method": {"name": "r²SCAN by independent particles, moved to HSE06's gap, without excitons, local fields, phonons or spin–orbit coupling", "program": "dft", "known_error": "In our tests on 54 crystals with direct gaps over 1.2 eV, it missed the refractive index measured below the gap by 3% on average, while Abbe numbers were about a quarter too high, and absorption near the edge was often only half the measured."}, "notes": ["The onsets share the error of HSE06's gap. In our tests on 80 compounds of Cu or Ag, HSE06 missed the measured gap by 0.35 eV on average, and was usually too narrow.", "The remaining notes are on the crystal's structure and ground state.", "r²SCAN binds monovalent Cu in oxides too weakly against divalent Cu and the metal, by about 0.1 eV for each Cu atom in our test against measurement. So it makes Cu₂O unstable against CuO and Cu, though the real one is stable.", "r²SCAN puts Cu's and Ag's filled d levels too high, so such a compound's gap is typically 0.8 to 1.5 eV too narrow, and can close."], "caution": "Some of these results are doubtful; see the notes after them.", "structure": {"cell": {"a": 2.976, "c": 11.923}, "sites": [["Ag", "1a", 0, 0, 0], ["Cu", "1d", "1/3", "2/3", 0.5], ["Ga", "2i", "2/3", "1/3", 0.2605], ["O", "2g", 0, 0, 0.1763], ["O", "2h", "1/3", "2/3", 0.3449]], "relaxed_in": "r²SCAN", "starting_structure": "a calculated one from the Open Quantum Materials Database"}, "values": {"refractive_index_at_long_wavelengths": 2.16, "electronic_permittivity": 4.68, "refractive_index_at_589_nm": 2.24, "refractive_index_at_589_nm_by_polarisation": {"across c": 2.3, "along c": 2.12}, "birefringence_at_long_wavelengths": 0.142, "birefringence_at_589_nm": 0.174, "abbe_number": null, "onset_of_direct_absorption_at_1_per_μm_eV": 3.95, "onset_above_band_gap_eV": 2.31, "onset_of_direct_absorption_at_10_per_μm_eV": 4.65, "direct_absorption_at_589_nm_per_μm": 0, "efficiency_of_an_ideal_solar_cell_0.5_μm_thick_by_direct_absorption_percent": 0.6}, "ground_state": {"method": "r²SCAN", "program": "dft", "energy_above_hull_meV_per_atom": 31, "magnetic_order": "none"}, "notes_on_the_results": {"notes": ["Every transition is moved up by 1.56 eV, which makes the least direct gap 3.03 eV, as in HSE06. The band gap in HSE06 is 1.64 eV, and without phonons nothing is absorbed between the two.", "The transition across r²SCAN's least direct gap, at Γ, is forbidden or nearly so: its Kane energy 2|p|²/m is under 0.01 eV. The first transition at that point whose mean Kane energy is 1 eV or more lies 2.24 eV higher.", "Direct absorption that is under 1 per μm, but can still matter in a thick piece, begins at the least direct gap of 3.03 eV.", "Some polarisation reaches 1 per μm at 3.76 eV, and at 3.96 eV all of them do, a spread of 0.20 eV. By axis, it is first reached at 3.96 eV across c and 3.76 eV along c.", "Up to 10 eV, the mean ε₂, smoothed, has peaks of 8.3 at 5.7 eV and 5.1 at 7.1 eV.", "The mean index rises by 0.0594 from 656 to 486 nm, for an Abbe number of 20.9, which doesn't count, since the crystal absorbs at or near those wavelengths.", "Sunlight (AM1.5G) offers 24.2 mA/cm² above the band gap of 1.64 eV, of which a film 500 nm thick on a mirror, with no reflection at its front, absorbs 0.5. With only the radiative loss of a perfect absorber with that gap, a film's efficiency would be 0.6%. That counts only direct absorption. With so indirect a gap a real film also absorbs with a phonon's help, as silicon does, and could be far more efficient. That is as uncertain as the absorption near the edge.", "The shift exceeds the gap that it corrects, so the strength of the absorption near the edge is uncertain."]}, "run_times": {"this_property": ["HSE06 single point with band energies (8 atoms, 243 k-points, bands at 4 k-points): 44 s on 16 vCPUs (AMD EPYC).", "r²SCAN single point with independent-particle optics, 2 runs (8 atoms, 432 k-points): 11 s (1 k-point for the optics, 11 empty bands) and 4.0 min (22 empty bands) on 4 vCPUs (AMD EPYC).", "Together these used 28 vCPU-minutes."]}}